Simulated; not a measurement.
{"formula": "Cu3AlTe4", "space_group": "P-43m", "property": "optical response and colour of a metal", "method": {"name": "r²SCAN", "program": "dft", "known_error": "In our tests on 21 metals, its reflectance near 633 nm missed the measured one by 4 percentage points in the median, but by 19 to 28 in copper, TiN and AuAl₂, and in an earlier test by 38 in VN."}, "notes": ["The spectrum is that of independent particles, without local fields or spin–orbit coupling. The free electrons' damping isn't calculated, but taken as 0.1 eV. The transitions between bands are smeared by 0.1 eV, and their lifetimes, which would smooth peaks and dips, are left out.", "A reflectance is a flat surface's at normal incidence, and the colour is that of its mirror reflection in daylight. They and ε are means over polarisations. The film is free-standing and has that mean ε, and the sunlight is AM1.5G. The sphere is far smaller than the wavelength, and a value for a range is a mean over photon energy. The dip is the lowest clear local minimum from 390 to 750 nm, and its place is only rough.", "r²SCAN puts the filled d bands of Cu too high, so any transitions from them begin too low, in a true metal by some tenths of an eV.", "The lowest plasmon is taken as the first energy at which ε₁ rises through zero with an ε₂ under 2, or under 5 if that zero is sharp. The strongest peak of energy loss can lie far higher."], "structure": {"cell": {"a": 5.829}, "sites": [["Cu", "3c", 0, 0.5, 0.5], ["Al", "1b", 0.5, 0.5, 0.5], ["Te", "4e", 0.2345, 0.2345, 0.2345]], "relaxed_in": "r²SCAN", "starting_structure": "a calculated one from the Alexandria database"}, "values": {"unscreened_plasma_energy_of_free_electrons_eV": 3.83, "lowest_plasmon_eV": 1.8, "interband_onset_eV": null, "width_of_clear_window_above_plasmon_eV": 0.63, "reflectance_percent": {"450 nm": 20, "550 nm": 12, "633 nm": 4, "650 nm": 4}, "permittivity_at_633_nm": {"ε1": 1.7, "ε2": 0.9}, "dip_in_reflectance": {"wavelength_nm": 640, "reflectance_percent": 4}, "interband_ε2": {"0.5 eV": 50, "0.75 eV": 14, "1 eV": 5.4, "1.25 eV": 2.7, "1.5 eV": 1.8, "2 eV": 0.7, "3 eV": 1.5, "5 eV": 13}, "colour_CIELAB": {"L*": 40, "a*": -7, "b*": -19, "C*": 21}, "sunlight_absorbed_by_an_opaque_piece_percent": 54, "daylight_through_a_10_nm_film_percent": 87, "absorption_of_a_small_sphere_in_water_um2_per_um3": {"400 to 700 nm": 5.6, "700 to 1350 nm": 29}, "mean_interband_ε2_from_800_to_2500_nm": 11}, "ground_state": {"method": "r²SCAN", "program": "dft", "energy_above_hull_meV_per_atom": 56, "magnetic_order": "none"}, "notes_on_the_results": {"notes": ["With the transitions between bands, the lowest plasmon lies at 1.80 eV, where the mean ε₁ rises through zero and ε₂, with the free electrons' part, is 1.1.", "Up to 8 eV, the mean ε₂ of the transitions between bands has a local peak of 13 at 4.5 eV. It is already over 1 at 0.3 eV, the lowest energy that is looked at, so no onset is given. But it falls under 1 higher up. Counting only energies below 5 eV, it stays there longest from 1.71 eV, and that stretch ends at 2.43 eV. It stays under 1 from the plasmon up to 2.43 eV, which is a clear window of 0.63 eV.", "Between 0.5 and 5 eV, a small sphere of it in water absorbs with its most prominent peak at 1.56 eV, where its cross-section for each volume is 83 μm² per μm³ and ε is −3.1 + 1.9i. The sphere's plasmon needs ε₁ near −3.5 and a small ε₂.", "The remaining notes are on the crystal's structure and ground state.", "Another structure of this formula, one built by analogy with a form of Cu₃AlSe₄, in space group I-42m, lies 44 meV per atom below the crystal."]}, "run_times": {"this_property": ["r²SCAN single point with independent-particle optics (8 atoms, 500 k-points, 119 bands, k·p interpolation between the k-points): 86 s on 4 vCPUs (Intel Xeon)."]}}